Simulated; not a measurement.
{"formula": "Sc4RhZn", "space_group": "F-43m", "property": "optical response and colour of a metal", "method": {"name": "r²SCAN", "program": "dft", "known_error": "In our tests on 21 metals, its reflectance near 633 nm missed the measured one by 4 percentage points in the median, but by 19 to 28 in copper, TiN and AuAl₂, and in an earlier test by 38 in VN."}, "notes": ["The spectrum is that of independent particles, without local fields or spin–orbit coupling. The free electrons' damping isn't calculated, but taken as 0.1 eV. The transitions between bands are smeared by 0.1 eV, and their lifetimes, which would smooth peaks and dips, are left out.", "A reflectance is a flat surface's at normal incidence, and the colour is that of its mirror reflection in daylight. They and ε are means over polarisations. The film is free-standing and has that mean ε, and the sunlight is AM1.5G. The sphere is far smaller than the wavelength, and a value for a range is a mean over photon energy. The dip is the lowest clear local minimum from 390 to 750 nm, and its place is only rough.", "The lowest plasmon is taken as the first energy at which ε₁ rises through zero with an ε₂ under 2, or under 5 if that zero is sharp. The strongest peak of energy loss can lie far higher. Over 8 eV ε₁ often grazes zero, so the plasmon can be many eV wide, and another zero could have counted. Its energy hasn't been tested against measurement."], "structure": {"cell": {"a": 12.462}, "sites": [["Sc", "16e", 0.1105, 0.1105, 0.1105], ["Sc", "24f", 0.3144, 0, 0], ["Sc", "24g", 0.5603, 0.25, 0.25], ["Rh", "16e", 0.8983, 0.8983, 0.8983], ["Zn", "16e", 0.3308, 0.3308, 0.3308]], "relaxed_in": "r²SCAN", "starting_structure": "a calculated one from the Alexandria database"}, "values": {"unscreened_plasma_energy_of_free_electrons_eV": 1.22, "lowest_plasmon_eV": 12.63, "interband_onset_eV": null, "reflectance_percent": {"450 nm": 48, "550 nm": 61, "633 nm": 56, "650 nm": 55}, "permittivity_at_633_nm": {"ε1": 2.3, "ε2": 26}, "dip_in_reflectance": {"wavelength_nm": 430, "reflectance_percent": 44}, "interband_ε2": {"0.5 eV": 78, "0.75 eV": 46, "1 eV": 37, "1.25 eV": 27, "1.5 eV": 24, "2 eV": 26, "3 eV": 11, "5 eV": 6.1}, "colour_CIELAB": {"L*": 82, "a*": -7, "b*": 10, "C*": 12}, "sunlight_absorbed_by_an_opaque_piece_percent": 42, "daylight_through_a_10_nm_film_percent": 20, "absorption_of_a_small_sphere_in_water_um2_per_um3": {"400 to 700 nm": 18, "700 to 1350 nm": 5.2}, "mean_interband_ε2_from_800_to_2500_nm": 39}, "ground_state": {"method": "r²SCAN", "program": "dft", "energy_above_hull_meV_per_atom": 12, "magnetic_order": "none"}, "notes_on_the_results": {"notes": ["The mean ε₁ first rises through zero at 0.83 eV, but with an ε₂ of 41 that is too damped to count as a plasmon. The lowest zero that is sharp, or has little loss, is the plasmon at 12.63 eV.", "The mean ε₂ of the transitions between bands is already over 1 at 0.3 eV, the lowest energy that is looked at, so no onset is given. A clear window, in which it stays under 1 just above the plasmon, is looked for only where the plasmon lies under 5 eV.", "The absorption of a small sphere of it in water has no strong, clear peak between 0.5 and 5 eV, but rises to 83 μm² per μm³ by 5 eV. The sphere's plasmon needs ε₁ near −3.5 and a small ε₂."]}, "run_times": {"this_property": ["r²SCAN single point with independent-particle optics (24 atoms, 5×5×5 k-mesh, 384 bands, k·p interpolation between the k-points): 6.1 min on 4 vCPUs (Intel Xeon)."]}}